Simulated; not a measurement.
{"formula": "RaGaH5", "space_group": "P2_1", "property": "relaxed structure and formation energy", "method": {"name": "r²SCAN", "program": "dft", "known_error": "On compounds other than oxides and halides in our tests, it missed measured formation enthalpies by 0.06 eV per atom and volumes by 1.6% on average."}, "notes": ["The values with spin–orbit coupling rest on a further run, with no atom moved. All the others leave it out.", "The hull is built from a list of measured and predicted phases of these elements, in the same method. Most of those were relaxed by a learned potential and then loosely by DFT, which in a few left the potential's cell as it was.", "The formation energy leaves out zero-point energy, which matters with so much hydrogen.", "A label such as H1 counts that element's sites, in the structure's order.", "The formation energy is relative to bcc Ra, α-Ga and H₂ molecules.", "Nearly all the compounds of Ra from which the hull is built are copies of like elements' compounds, so a missing competing phase is likelier than usual.", "Radium has no stable isotope, so this crystal is radioactive.", "The gap in r²SCAN is typically 20 to 30% too narrow, by our tests."], "structure": {"cell": {"a": 5.051, "b": 4.766, "c": 8.683, "beta": 91.02}, "sites": [["Ra", "2a", 0.2298, 0, 0.3371], ["Ga", "2a", 0.2839, 0.0758, 0.8539], ["H", "2a", 0.0844, 0.9733, 0.7195], ["H", "2a", 0.2032, 0.9596, 0.0142], ["H", "2a", 0.2656, 0.4971, 0.5107], ["H", "2a", 0.2765, 0.4086, 0.8409], ["H", "2a", 0.4264, 0.4838, 0.1928]], "relaxed_in": "r²SCAN", "before_relaxation": {"source": "a guess, made by putting other elements into another crystal's structure, with its cell estimated from like compounds, by learned potentials and a fit to DFT's volumes", "space_group": "P2_1", "cell": {"a": 5.151, "b": 4.712, "c": 8.907, "beta": 90.22}, "sites": [["Ra", "2a", 0.2352, 0, 0.342], ["Ga", "2a", 0.2761, 0.087, 0.8576], ["H", "2a", 0.0677, 0.9772, 0.7369], ["H", "2a", 0.2103, 0.9828, 0.0189], ["H", "2a", 0.2707, 0.4966, 0.5116], ["H", "2a", 0.2743, 0.4232, 0.8367], ["H", "2a", 0.4459, 0.4827, 0.1956]]}}, "values": {"formation_energy_eV_per_atom": -0.308, "energy_above_hull_meV_per_atom": 0, "cohesive_energy_eV_per_atom": 2.59, "band_gap_eV": 3.88, "gap_is_direct": false, "least_direct_gap_eV": 4.14, "density_g_per_cm3": 4.78, "volume_Å3_per_atom": 14.93, "magnetic_order": "none", "formation_energy_with_spin_orbit_eV_per_atom": -0.307, "band_gap_with_spin_orbit_eV": 3.87, "least_direct_gap_with_spin_orbit_eV": 4.11, "dimensions_of_bonding": 3, "is_polar": true, "nearest_neighbours_Å": {"Ga–H": 1.56, "H–H": 2.65, "Ra–H": 2.8}, "neighbours": {"Ra": "12 H (11 at 2.80 to 3.01 and 1 at 3.42 Å) [distorted RaH₁₂ anticuboctahedron]", "Ga": "4 H (1 at 1.56, 2 at 1.59 and 1 at 1.60 Å) [GaH₄ tetrahedron, angles 104 to 114°]", "H1": "1 Ga at 1.60 Å and 3 Ra (1 at 2.80, 1 at 3.01 and 1 at 3.42 Å)", "H2": "1 Ga at 1.56 Å and 1 Ra at 2.81 Å", "H3": "1 H at 2.65 Å and 4 Ra (1 at 2.81, 1 at 2.84 and 2 at 2.85 Å)", "H4 and H5": "1 Ga at 1.59 Å and 2 Ra at 2.81 to 3.00 Å"}, "shortest_distances_of_other_pairs_Å": {"Ra–Ga": 3.61}, "lowest_mixture_of_other_formulas": [{"formula": "H2", "share_of_atoms": 0.429}, {"formula": "RaGa2H2", "space_group": "P-3m1", "share_of_atoms": 0.357, "formation_energy_eV_per_atom": -0.486, "structure_is_by_analogy": true}, {"formula": "RaH2", "space_group": "Pnma", "share_of_atoms": 0.214, "formation_energy_eV_per_atom": -0.536, "structure_is_by_analogy": true}], "energy_above_that_mixture_meV_per_atom": -19}, "notes_on_the_results": {"notes": ["DFT reaches this structure both by itself and after a learned potential has taken the relaxation's first steps. No distortion of lower symmetry was looked for, except any that an order of spins or orbitals brings, so the crystal may be unstable against one.", "Through its 12 H, Ra shares faces with 4 Ra, edges with 4 Ra and 2 Ga, and corners with 4 Ga. Through its 4 H, Ga shares edges with 2 Ra, and corners with 4 Ra.", "Another structure of this formula, one built by analogy with a form of BaGaH₅, in space group Pmn2_1, lies 1 meV per atom above the crystal, which counts as a tie, and its volume is about 3% larger.", "The relaxed crystal is itself among the listed phases, one built by analogy with a form of BaGaH₅.", "No moments survive from a start with parallel spins.", "The band gap is indirect, from the zone-boundary point k = (0.5, 0, 0) to a point near k = (0.08, 0.13, 0). The least direct gap lies at the zone-boundary point k = (0, 0, 0.5). Here k is in the reciprocal axes of the conventional cell."]}, "run_times": {"relaxation_and_ground_state": ["The learned potential PET-MAD, first guess at the structure, which DFT may not use (14 atoms): 15 s on 4 vCPUs (Intel Xeon).", "r²SCAN single point, 4 runs (14 atoms): from 11 s (36 k-points) to 48 s (48 k-points, spin-polarised) on 4 vCPUs (Intel Xeon), summing to 2.2 min.", "r²SCAN relaxation, 2 runs (14 atoms, 48 k-points): 33 s (15 steps) and 54 s (10 steps) on 16 vCPUs.", "r²SCAN relaxation (14 atoms, 36 k-points, 4 steps): 20 s on 4 vCPUs (AMD EPYC).", "r²SCAN single point with band energies (14 atoms, 48 k-points, bands at 103 k-points): 7 s on 16 vCPUs (AMD EPYC).", "r²SCAN single point with band energies, 2 runs (14 atoms, 48 k-points): 16 s (bands at 61 k-points) and 29 s (bands at 8 k-points) on 4 vCPUs.", "r²SCAN+SOC single point with band energies (14 atoms, 36 k-points, bands at 14 k-points): 11 s on 16 vCPUs (AMD EPYC).", "Together these used 42 vCPU-minutes."]}}